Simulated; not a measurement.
{"stack_from_the_bottom_up": "Mo(110) | about 7 Å of melt-quenched Mo2O5 | Mo(110)", "subject": "The electrical resistance and the adhesion of a thin melt-quenched film between two conductors, as at the floor of a via in a chip's wiring.", "series": ["Films of melt-quenched Mo2O5 between two crystals of Mo(110) (what changes is the film's thickness)"], "method": {"structure": "Plane-wave PAW r²SCAN in our DFT code, at 0 K, with a smooth cutoff centred on 540 eV and no spin–orbit coupling. The slab has 162 atoms and 84 Å², with vacuum beyond it and a dipole correction. Its crystals share one plane lattice, at which each bulk was relaxed along the normal. Each lead's outer planes keep that bulk's spacing, and the upper ones move as one block. The rest was relaxed with 10 k-points in the plane and 0.2 eV of Gaussian smearing, with spin. The samples were first relaxed without spin.", "search": "The film's atoms were placed at random and heated to 3250 K between frozen leads, at a chosen density, on the learned potential PET-MAD-XS. It was cooled at once or within up to 7 ps (with every mass set to 40 u), and then briefly warmed to 700 K with the leads and its thickness free. Of 45 such quenches, PET-MAD picked the lowest that kept both leads whole and were nowhere much ordered, or else the least ordered. r²SCAN relaxed 3, which can order one further, and its lowest is given. So they're small samples of a very fast quench, chosen against order, and neither the film's lowest form nor a deposited film.", "resistance": "Landauer transmission at zero bias between two semi-infinite perfect crystals, from plane-wave PAW DFT in our DFT code, in r²SCAN, PBEsol and LDA, all on one structure. The junction's potential comes from a slab of 282 atoms, with about 15 Å or more of each crystal, k-points that span 38 Å or more, a Gaussian smearing of 0.1 eV and no search for lower electronic states. Each crystal's potential comes from a bulk run of its own. The plane waves fade out smoothly around 540 eV in r²SCAN, 510 eV in PBEsol and 540 eV in LDA. The conductance per area, G, is averaged over the electrons' energies at 300 K, with the atoms at rest, and is summed over 62 inequivalent k-points in r²SCAN, on a fixed mesh of 12×10. With G₁ and G₂ the perfect crystals' ballistic conductances, the specific resistance is 1/G − (1/G₁ + 1/G₂)/2, a formula that takes the arriving electrons' directions to be randomised. G is both spins' sum, as if they mixed freely in the crystals. 1 fΩ m² is 10⁻¹⁵ Ω m².", "adhesion": "The stack is parted at the weakest rigid cut that was found, which may run through the film, along one of its faces or just inside a lead. The rigid work of separation leaves each half's atoms as they were. The potentials ranked 78 partings, and r²SCAN their best 2. The relaxed work is the same cut's, and is lowered by any energy that the quenched film frees by rearranging, so that cut or another may relax to much less. The whole film is also parted rigidly from each lead, which strips off any of its light atoms that have bonded to that lead, and can leave one with no neighbour. Each half keeps the stack's plane lattice, and for the relaxed work was shaken and relaxed by r²SCAN, with no search for reconstructions. The energies are single points with 22 k-points and 0.15 eV of smearing, extrapolated to none, each with a search for lower electronic states, which tries other magnetic orders in r²SCAN only. PBEsol and RPBE use r²SCAN's structures, scaled evenly to their own mean volume of the two leads."}, "checks_and_errors": {"resistance": "This method missed its lab check. On sharp joins of 27 pairs of elemental metals, the main method differed from the resistances measured in cold, mostly sputtered multilayers by a factor of 1.8 on average, with 16 too high, and several off by over threefold. A magnet counted by a quarter of the sum of its two spins' resistances. Without the 4 pairs that mix most in those samples the mean factor was 1.6. Where two pairs' measurements differ by over 75%, it ordered them rightly 83% of the time. Through a layer of h-BN it was many orders of magnitude under the one measurement, whose transferred sheet may not have been in clean contact. We found no usable measurement for a conducting liner, a residue or a compound's join. As a second code, SIESTA with TBtrans repeated 88 of our smaller junctions in PBEsol, on the same structures and by the same formula. Of those, 53 had a liner or residue, and 81 were drawn at random. It gave no result on 2 more. It hadn't finished 2 more. Our DFT code's whole resistance differed from SIESTA's by a median 1.9%, and by at most 17%.", "adhesion": "Works of adhesion missed our lab check, on 12 similar pairs, nearly all with Cu. Clean cells at 0 K differed from the measurements, most of which were made hot, by 99% of their size on average (10 too high).", "our_tests_of_these_stacks": "In 12 stacks without a quenched film, longer leads with refined k-points moved the resistance by under 4%, but by 9% through graphene, and in eight denser k-points moved the work by under 1%. The other samples show how much the arrangement matters. No wider repeat or slower quench was tried.", "limits": "Each sample is one small periodic patch, whose atoms are at rest. Semilocal functionals can make an oxide or a nitride conduct too well."}, "layers_in_r²SCAN": {"lower Mo": {"crystal": "bcc", "surface_cells": 12, "principal_strains_in_the_plane_percent": [0.0, 0.0], "strain_along_the_normal_percent": 0.0}, "Mo2O5": {"atoms": {"Mo": 12, "O": 30}, "atoms_per_nm2": 49.9, "range_of_their_heights_A": 5.5}, "upper Mo": {"crystal": "bcc", "surface_cells": 12, "principal_strains_in_the_plane_percent": [0.0, 0.0], "strain_along_the_normal_percent": 0.0, "least_angle_between_its_closest_rows_and_those_of_the_crystal_below_deg": 0}}, "resistance": {"by_method": {"r²SCAN": {"specific_resistance_fOhm_m2": 8.02, "conductance_per_fOhm_m2": 0.1126, "perfect_crystal's_ballistic_conductance_per_fOhm_m2": 1.16, "percent_of_channels_reflected": 90.3, "specific_resistance_by_spin_fOhm_m2": {"up": 15.2, "down": 17.0}, "change_in_the_resistance_on_every_other_k_point_percent": 1.0}, "PBEsol": {"specific_resistance_fOhm_m2": 5.17, "conductance_per_fOhm_m2": 0.1666, "perfect_crystal's_ballistic_conductance_per_fOhm_m2": 1.2, "percent_of_channels_reflected": 86.1, "specific_resistance_by_spin_fOhm_m2": {"up": 10.7, "down": 10.0}, "change_in_the_resistance_on_every_other_k_point_percent": 1.3}, "LDA": {"specific_resistance_fOhm_m2": 4.99, "conductance_per_fOhm_m2": 0.1718, "perfect_crystal's_ballistic_conductance_per_fOhm_m2": 1.21, "percent_of_channels_reflected": 85.8, "specific_resistance_by_spin_fOhm_m2": {"up": 9.99, "down": 9.99}, "change_in_the_resistance_on_every_other_k_point_percent": 1.1}}, "range_across_methods_as_percent_of_their_mean": 49.9, "what_it_adds_to_a_via_of_10_by_10_nm_in_r²SCAN_ohm": 80.2, "spin": "r²SCAN's resistance is with spin, and with moments of up to 1.2 μB at or near the film. Without spin the same structure has 5.68 fΩ m² (29% less). PBEsol kept moments too, so the value without spin needn't be the truer one.", "r²SCAN_without_spin": {"specific_resistance_fOhm_m2": 5.68, "conductance_per_fOhm_m2": 0.1528, "perfect_crystal's_ballistic_conductance_per_fOhm_m2": 1.16, "percent_of_channels_reflected": 86.8, "change_in_the_resistance_on_every_other_k_point_percent": 1.4}}, "adhesion": {"the weakest cut": {"rigid_work_of_separation_J_m2": {"r²SCAN": 2.76, "PBEsol": 2.71, "RPBE": 1.87}, "relaxed_work_of_separation_J_m2": {"r²SCAN": 1.41, "PBEsol": 1.39, "RPBE": 0.66}, "where": "The cut leaves 9 O of the film below it and 21 O + 12 Mo above.", "work_functions_of_the_relaxed_faces_in_r²SCAN_eV": {"lower half": 5.89, "upper half": 4.39}}, "lower Mo | Mo2O5": {"rigid_work_of_parting_the_whole_film_from_that_lead_J_m2": {"r²SCAN": 8.98, "PBEsol": 9.06, "RPBE": 7.51}}, "Mo2O5 | upper Mo": {"rigid_work_of_parting_the_whole_film_from_that_lead_J_m2": {"r²SCAN": 6.87, "PBEsol": 6.92, "RPBE": 5.6}}}, "other_samples": [{"r²SCAN_energy_over_the_given_form_J_m2": 0.0, "r²SCAN_specific_resistance_fOhm_m2": 6.44, "r²SCAN_rigid_work_of_separation_J_m2": 2.76, "r²SCAN_relaxed_work_of_separation_J_m2": 1.13, "notes": ["The cut leaves 22 O + 12 Mo of the film below it and 8 O above.", "As the halves relaxed, 5 of the film's 42 atoms moved by over 0.5 Å, and the furthest went 1.4 Å."]}, {"r²SCAN_energy_over_the_given_form_J_m2": 0.053, "r²SCAN_specific_resistance_fOhm_m2": 6.79, "r²SCAN_rigid_work_of_separation_J_m2": 2.84, "r²SCAN_relaxed_work_of_separation_J_m2": 0.96, "notes": ["The cut leaves 13 O + 5 Mo of the film below it and 17 O + 7 Mo above.", "As the halves relaxed, 16 of the film's 42 atoms moved by over 0.5 Å, and the furthest went 2.0 Å."]}], "bonds_and_charges_in_r²SCAN": {"Mo2O5": {"its_atoms": {"O": {"atoms": 30, "mean_bader_charge_e": -1.13, "mean_hirshfeld_moment_muB": 0.01}, "Mo": {"atoms": 12, "mean_bader_charge_e": 1.62, "mean_hirshfeld_moment_muB": 0.09}}, "their_neighbours": {"O-O": {"shortest_A": 2.37}, "O-Mo": {"shortest_A": 1.86, "within_2.53_A": {"for_each_atom": 3.6, "mean_A": 2.09}}, "Mo-O": {"shortest_A": 1.86, "within_2.53_A": {"for_each_atom": 4.7, "mean_A": 2.07}}, "Mo-Mo": {"shortest_A": 2.41, "within_3.48_A": {"for_each_atom": 5.4, "mean_A": 2.92}}}, "the_leads'_atoms_that_it_touches_beyond_that_range": {"Mo": {"atoms": 24, "mean_bader_charge_e": 0.57, "mean_hirshfeld_moment_muB": 0.0}}}, "the leads' deeper relaxed planes": {"lower Mo": {"Mo": {"atoms": 24, "mean_bader_charge_e": 0.03, "mean_hirshfeld_moment_muB": 0.0}}, "upper Mo": {"Mo": {"atoms": 24, "mean_bader_charge_e": 0.03, "mean_hirshfeld_moment_muB": 0.0}}}, "net_bader_charge_e_per_nm2": {"lower Mo": 9.7, "Mo2O5": -17.3, "upper Mo": 7.6}}, "notes": ["With only 12 heavy atoms, the film is too small to be called ordered or disordered.", "Of its 30 O atoms, the lower lead bonds to 10 and the upper to 10. So its formula is only what was put in, and its own metal has less O to itself than in bulk Mo2O5.", "As the halves relaxed, 10 of the film's 42 atoms moved by over 0.5 Å, and the furthest went 1.4 Å.", "In PBEsol and LDA: some or all of the moments that the run started with faded.", "The largest moment between the leads is 1.2 μB in r²SCAN, 0.3 μB in PBEsol and 0.0 μB in LDA.", "r²SCAN found moments of up to 1.2 μB in the stack, 1.8 μB in the upper half and 2.0 μB in the rigid upper half, counting the slab's far faces.", "RPBE found moments of up to 0.8 μB in the stack, 1.4 μB in the upper half and 1.7 μB in the rigid upper half, counting the slab's far faces.", "PBEsol found moments of up to 0.9 μB in the upper half and 1.5 μB in the rigid upper half, counting the slab's far faces."], "structure": {"about": "The relaxed slab. Its first 24 atoms and its next 24 are perfect crystal, which the lower and the upper lead continue.", "cell_A": [[8.9118, 0.0, 0.0], [-4.4559, 9.4524, 0.0], [0.0, 0.0, 39.0]], "atoms_A": [["Mo", 4.456, 3.151, 8.728], ["Mo", 6.684, 1.575, 8.728], ["Mo", 0.0, 0.0, 8.728], ["Mo", -2.228, 7.877, 8.728], ["Mo", 0.0, 6.302, 8.728], ["Mo", 2.228, 4.726, 8.728], ["Mo", 2.228, 1.575, 8.728], ["Mo", 4.456, 0.0, 8.728], ["Mo", 2.228, 7.877, 8.728], ["Mo", 4.456, 6.302, 8.728], ["Mo", -2.228, 4.726, 8.728], ["Mo", 0.0, 3.151, 8.728], ["Mo", 4.456, 1.575, 6.5], ["Mo", 6.684, 0.0, 6.5], ["Mo", 4.456, 7.877, 6.5], ["Mo", -2.228, 6.302, 6.5], ["Mo", 0.0, 4.726, 6.5], ["Mo", 2.228, 3.151, 6.5], ["Mo", 2.228, 0.0, 6.5], ["Mo", 0.0, 7.877, 6.5], ["Mo", 2.228, 6.302, 6.5], ["Mo", 4.456, 4.726, 6.5], ["Mo", 6.684, 3.151, 6.5], ["Mo", 0.0, 1.575, 6.5], ["Mo", 6.813, 3.14, 29.935], ["Mo", 0.129, 1.564, 29.935], ["Mo", -2.099, 9.441, 29.935], ["Mo", 0.129, 7.866, 29.935], ["Mo", 2.357, 6.29, 29.935], ["Mo", 4.585, 4.715, 29.935], ["Mo", 4.585, 1.564, 29.935], ["Mo", 2.357, 9.441, 29.935], ["Mo", 4.585, 7.866, 29.935], ["Mo", -2.099, 6.29, 29.935], ["Mo", 0.129, 4.715, 29.935], ["Mo", 2.357, 3.14, 29.935], ["Mo", -2.099, 4.715, 32.163], ["Mo", 0.129, 3.14, 32.163], ["Mo", 2.357, 1.564, 32.163], ["Mo", 0.129, 9.441, 32.163], ["Mo", 2.357, 7.866, 32.163], ["Mo", 4.585, 6.29, 32.163], ["Mo", 4.585, 3.14, 32.163], ["Mo", 6.813, 1.564, 32.163], ["Mo", -4.327, 9.441, 32.163], ["Mo", -2.099, 7.866, 32.163], ["Mo", 0.129, 6.29, 32.163], ["Mo", 2.357, 4.715, 32.163], ["Mo", 4.315, 7.825, 15.501], ["Mo", -2.269, 6.327, 15.539], ["Mo", -0.056, 4.745, 15.385], ["Mo", 2.171, 3.105, 15.377], ["Mo", 4.353, 1.624, 15.494], ["Mo", 6.614, 0.085, 15.307], ["Mo", 2.022, 6.309, 15.379], ["Mo", 4.25, 4.8, 15.441], ["Mo", 6.586, 3.161, 15.395], ["Mo", -0.099, 1.468, 15.387], ["Mo", -2.323, 9.425, 15.367], ["Mo", -0.088, 7.926, 15.38], ["Mo", 4.437, 6.296, 13.22], ["Mo", 6.637, 4.729, 13.224], ["Mo", -0.029, 3.181, 13.208], ["Mo", 2.205, 1.603, 13.201], ["Mo", 4.418, -0.008, 13.198], ["Mo", 2.215, 7.856, 13.18], ["Mo", 2.195, 4.726, 13.161], ["Mo", 4.447, 3.141, 13.206], ["Mo", 6.655, 1.564, 13.213], ["Mo", -0.001, 0.0, 13.17], ["Mo", -2.269, 7.875, 13.19], ["Mo", -0.047, 6.308, 13.164], ["Mo", 4.459, 4.731, 10.949], ["Mo", 6.689, 3.164, 10.957], ["Mo", -0.01, 1.573, 10.959], ["Mo", 2.232, -0.003, 10.945], ["Mo", 0.001, 7.873, 10.958], ["Mo", 2.237, 6.299, 10.958], ["Mo", 2.23, 3.153, 10.958], ["Mo", 4.456, 1.581, 10.961], ["Mo", 6.678, 0.0, 10.951], ["Mo", 4.455, 7.872, 10.947], ["Mo", -2.234, 6.305, 10.953], ["Mo", -0.005, 4.728, 10.952], ["Mo", 2.317, 7.822, 23.317], ["Mo", 4.643, 6.215, 22.922], ["Mo", -2.172, 4.726, 23.381], ["Mo", 0.127, 3.094, 23.344], ["Mo", 2.36, 1.713, 23.095], ["Mo", 0.257, 9.416, 23.395], ["Mo", 0.044, 6.32, 23.259], ["Mo", 2.549, 4.708, 23.208], ["Mo", 4.718, 3.053, 23.259], ["Mo", 6.926, 1.506, 23.244], ["Mo", -4.31, 9.432, 23.274], ["Mo", -1.977, 7.87, 23.258], ["Mo", 6.832, 0.002, 25.527], ["Mo", 4.614, 7.882, 25.402], ["Mo", -2.129, 6.307, 25.485], ["Mo", 0.158, 4.698, 25.464], ["Mo", 2.386, 3.145, 25.453], ["Mo", 4.599, 1.552, 25.47], ["Mo", 0.125, 7.835, 25.514], ["Mo", 2.384, 6.308, 25.413], ["Mo", 4.577, 4.731, 25.486], ["Mo", 6.81, 3.143, 25.499], ["Mo", 0.172, 1.545, 25.503], ["Mo", 2.386, -0.002, 25.454], ["Mo", 6.809, 1.557, 27.721], ["Mo", 0.136, -0.004, 27.705], ["Mo", -2.113, 7.863, 27.698], ["Mo", 0.133, 6.288, 27.708], ["Mo", 2.351, 4.703, 27.706], ["Mo", 4.588, 3.147, 27.704], ["Mo", 4.581, -0.001, 27.719], ["Mo", 2.369, 7.854, 27.7], ["Mo", 4.569, 6.294, 27.704], ["Mo", -2.093, 4.716, 27.706], ["Mo", 0.129, 3.133, 27.708], ["Mo", 2.374, 1.559, 27.708], ["O", 3.31, 0.895, 19.439], ["O", 2.811, 7.439, 16.877], ["Mo", 6.119, 3.747, 18.435], ["Mo", -1.614, 8.677, 20.349], ["O", -1.408, 4.796, 19.618], ["O", 5.388, 1.84, 18.548], ["O", 4.4, 0.016, 21.441], ["O", 1.633, 6.23, 21.98], ["O", -1.646, 7.962, 16.682], ["O", 4.761, 6.183, 20.851], ["O", 0.727, 9.234, 16.747], ["O", 4.934, 6.224, 16.762], ["O", 0.564, 1.729, 18.947], ["O", 3.838, 8.042, 21.987], ["Mo", 7.097, 3.387, 21.031], ["Mo", 4.736, 4.273, 20.916], ["O", -3.842, 9.407, 16.722], ["O", -0.561, 4.594, 22.129], ["O", 3.803, 2.532, 21.448], ["Mo", 1.523, 8.07, 18.327], ["Mo", -0.287, 3.606, 18.415], ["Mo", 1.807, 0.439, 18.331], ["O", 7.062, 1.318, 21.083], ["O", 1.767, 0.023, 21.966], ["Mo", 5.113, 1.516, 20.399], ["Mo", 0.794, 6.447, 20.151], ["O", 0.573, 3.183, 16.633], ["O", 1.259, 5.001, 19.069], ["O", -0.883, 7.047, 21.443], ["O", 5.034, 3.339, 16.686], ["O", 3.983, 4.495, 19.022], ["O", 1.617, 3.264, 22.063], ["O", -1.585, 4.764, 16.858], ["O", 7.292, 1.531, 16.706], ["O", 2.73, 1.546, 16.743], ["Mo", 2.98, 5.841, 18.195], ["O", 1.795, 8.136, 20.34], ["Mo", 7.36, 1.628, 18.958], ["O", -0.311, 7.699, 19.074], ["Mo", 3.692, 7.67, 19.858], ["O", -3.421, 8.324, 19.429], ["O", 3.191, 9.115, 18.62]]}, "run_times": ["r²SCAN relaxation of a bulk crystal, in our DFT code (1 atoms): 4 s on 8 vCPUs (AMD EPYC).", "r²SCAN relaxation of the bulk crystals on their common plane lattice, in our DFT code (1 atoms): 13 s on 8 vCPUs (AMD EPYC).", "melting and quenching of the film with the learned potentials PET-MAD-XS and PET-MAD (162 atoms): 1,009 s on 16 vCPUs (AMD EPYC).", "r²SCAN relaxation of the stack, in our DFT code, 6 runs (162 atoms): 66 to 102 s each on one H200.", "r²SCAN single point, in our DFT code, 33 runs (60 to 162 atoms): 41 to 324 s each on one H200.", "search for the weakest rigid cut with the learned potentials PET-MAD-XS and PET-MAD, 3 runs (162 atoms): 79 to 103 s each on 16 vCPUs (AMD EPYC, Intel Xeon).", "r²SCAN relaxation of one of the parted halves, in our DFT code, 8 runs (68 to 94 atoms): 11 to 42 s each on one H200.", "PBEsol relaxation of a bulk crystal, in our DFT code (1 atoms): 7 s on 8 vCPUs (AMD EPYC).", "PBEsol single point, in our DFT code, 9 runs (60 to 162 atoms): 19 to 63 s each on one H200.", "RPBE relaxation of a bulk crystal, in our DFT code (1 atoms): 6 s on 8 vCPUs (AMD EPYC).", "RPBE single point, in our DFT code, 9 runs (60 to 162 atoms): 23 to 49 s each on one H200.", "r²SCAN relaxation of one of the parted halves, in our DFT code (93 atoms): 45 s on one H100.", "r²SCAN transmission in our DFT code, 3 runs (282 atoms): 371 to 406 s each on one H200.", "PBEsol transmission in our DFT code (282 atoms): 325 s on one H200.", "LDA transmission in our DFT code (282 atoms): 344 s on one H200.", "r²SCAN transmission in our DFT code (282 atoms): 193 s on one H100."]}